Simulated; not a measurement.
{"formula": "TiTaVIr", "space_group": "F-43m", "property": "magnetic ground state among collinear orders", "method": {"name": "r²SCAN", "program": "dft", "known_error": "On metals of V to Ni other than oxides and halides in our tests, it told rightly whether a magnet has a net moment or is an antiferromagnet in 82 of 96, made strong magnets' net moments 14% too large on average, and gave moments to 13 of 22 that have no magnetic order. Its competing phases and elements may have used any of our builds. Put on one zero, their energies agreed within 0.13 meV per atom in nine of ten, but about one magnetic run in fifty ended in another state."}, "notes": ["The moments are spins alone, and a site's is that within a sphere whose radius is about 0.4 of its atom's shortest bond.", "The values with spin–orbit coupling rest on a further run, with no atom moved and the spins started along c. All the others leave it out.", "Moments that are too large can reverse the polarisation's sign, as they do in iron.", "In our tests r²SCAN made most magnetic metals' net moments too large, a few by over half. A weak moment can be several times too large, and even a large one may not be real."], "caution": "Some of these results are doubtful; see the notes after them.", "values": {"magnetic_order": "ferromagnetic", "kind_of_order_is_decided_in_this_method": true, "net_moment_μB_per_formula_unit": 0.92, "magnetisation_T": 0.18, "site_moments_μB": {"Ti": -0.23, "Ta": -0.12, "V": 1.17, "Ir": 0.06}, "spin_polarisation_at_fermi_level_percent": -83, "with_spin_orbit": {"sizes_of_spin_moments_μB": {"Ti": 0.23, "V": 1.17}, "net_spin_moment_μB_per_formula_unit": 0.94}, "without_it_on_the_same_k_points": {"sizes_of_spin_moments_μB": {"Ti": 0.24, "V": 1.18}, "net_spin_moment_μB_per_formula_unit": 0.93}, "list_of_orders": [{"order": "parallel spins", "energy_meV_per_magnetic_atom": 0}, {"order": "spins opposed in 1/4 of the V–V pairs at 4.42 Å and half at 6.26 Å", "energy_meV_per_magnetic_atom": 45}, {"order": "spins opposed in 2/3 of the V–V pairs at 4.42 Å and none at 6.26 Å (0.9 μB on V)", "energy_meV_per_magnetic_atom": 52}, {"order": "spins opposed in 2/3 of the V–V pairs at 4.42 Å and 1/3 at 6.26 Å (0.8 μB on V)", "energy_meV_per_magnetic_atom": 78}]}, "structure": {"cell": {"a": 6.256}, "sites": [["Ti", "4a", 0, 0, 0], ["Ta", "4b", 0.5, 0.5, 0.5], ["V", "4c", 0.25, 0.25, 0.25], ["Ir", "4d", 0.75, 0.75, 0.75]], "relaxed_in": "r²SCAN", "starting_structure": "a calculated one from the Alexandria database"}, "ground_state": {"method": "r²SCAN", "program": "dft", "energy_above_hull_meV_per_atom": 55}, "notes_on_the_results": {"notes": ["By their coarse meshes of k-points, the list's energies can be several meV off.", "The polarisation is averaged over about 0.1 eV, and is negative since it favours the minority spin.", "This is the lowest state found from six collinear starts. The list's distances and energies, per V, are from rougher runs with fewer k-points, on the structure relaxed from parallel spins. With the two compared states relaxed and with the full k-points, the best other state of short period (spins opposed in 2/3 of the pairs at 4.42 Å and none at 6.26 Å) lies 52 meV per V higher. An order that turns over less often, as with two layers up and two down, or unevenly, as with one spin in four, lies closer to parallel spins, at +45 meV per V in the rougher runs, but isn't counted as the best other state. The list leaves out further states, from +85 up."]}}